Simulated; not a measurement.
{"formula": "CuAuS", "space_group": "Cmcm", "property": "relaxed structure and formation energy", "method": {"name": "r²SCAN", "program": "dft", "known_error": "On compounds other than oxides and halides in our tests, it missed measured formation enthalpies by 0.06 eV per atom and volumes by 1.6% on average. Its competing phases and elements may have used one too. Put on one zero, their energies agreed within 0.13 meV per atom in nine of ten, but about one magnetic run in fifty ended in another state."}, "notes": ["A learned potential took the relaxation's first steps, and DFT finished it. No distortion of lower symmetry was looked for, except any that an order of spins or orbitals brings, so the crystal may be unstable against one.", "The values with spin–orbit coupling rest on a further run, with no atom moved. All the others leave it out.", "The hull is built from a list of measured and predicted phases of these elements, in the same method. Most of those were relaxed by a learned potential and then loosely by DFT, which in a few left the potential's cell as it was.", "In our tests the cohesive energies of 22 transition metals missed by 0.4 eV per atom on average, and a compound carries its elements' errors in proportion.", "The formation energy is relative to fcc Cu, fcc Au and orthorhombic S₈.", "r²SCAN puts Cu's and Ag's filled d levels too high, so such a compound's gap is typically 0.6 to 1.1 eV too narrow, and can close."], "structure": {"cell": {"a": 4.121, "b": 8.576, "c": 6.991}, "sites": [["Cu", "4c", 0, 0.2377, 0.25], ["Au", "4a", 0, 0, 0], ["S", "4c", 0, 0.8218, 0.25]], "relaxed_in": "r²SCAN", "before_relaxation": {"source": "a calculated one from the Alexandria database", "space_group": "Cmcm", "cell": {"a": 4.159, "b": 8.699, "c": 7.086}, "sites": [["Cu", "4c", 0, 0.2402, 0.25], ["Au", "4a", 0, 0, 0], ["S", "4c", 0, 0.8237, 0.25]]}}, "values": {"formation_energy_eV_per_atom": -0.155, "energy_above_hull_meV_per_atom": 40, "cohesive_energy_eV_per_atom": 3.58, "band_gap_eV": 0.89, "gap_is_direct": false, "least_direct_gap_eV": 1.03, "density_g_per_cm3": 7.86, "volume_Å3_per_atom": 20.59, "magnetic_order": "none", "formation_energy_with_spin_orbit_eV_per_atom": -0.147, "band_gap_with_spin_orbit_eV": 0.85, "least_direct_gap_with_spin_orbit_eV": 1.0, "dimensions_of_bonding": 3, "is_polar": false, "nearest_neighbours_Å": {"Cu–S": 2.18, "Au–S": 2.32}, "neighbours": {"Cu": "2 S at 2.18 Å (141° apart) and 2 Au at 2.69 Å", "Au": "2 S at 2.32 Å (180° apart) and 2 Cu at 2.69 Å", "S": "2 Cu at 2.18 Å and 2 Au at 2.32 Å"}, "shortest_distances_of_other_pairs_Å": {"Au–Au": 3.5}, "lowest_mixture_of_other_formulas": [{"formula": "CuS", "space_group": "R-3m", "share_of_atoms": 0.667, "formation_energy_eV_per_atom": -0.293, "structure_is_from": "our own calculations"}, {"formula": "Au", "share_of_atoms": 0.333}], "energy_above_that_mixture_meV_per_atom": 40}, "notes_on_the_results": {"notes": ["The CuS in the mixture lies 8 meV per atom below a measured form, which is in space group P6_3/mmc (COD 9009723).", "Another structure of this formula, one built by analogy in space group Cmcm too but with its atoms arranged differently, lies 14 meV per atom above the crystal.", "The relaxed crystal is itself among the listed phases, one from Alexandria.", "No moments survive from a start with parallel spins.", "The band gap is indirect, from a point near k = (0.12, 0.04, 0.31) to a point near k = (0, 0.17, 0). The least direct gap lies at a point near k = (0.01, 0.17, 0). Here k is in the reciprocal axes of the conventional cell."]}, "run_times": {"relaxation_and_ground_state": ["The learned potential PET-MAD, first guess at the structure, which DFT may not use (6 atoms): 11 s on 4 vCPUs (AMD EPYC).", "r²SCAN single point, 3 runs (6 atoms): from 7 s (108 k-points) to 12 s (400 k-points) on 4 vCPUs (AMD EPYC), summing to 28 s.", "r²SCAN relaxation (6 atoms, 80 k-points, 7 steps): 14 s on 4 vCPUs (AMD EPYC).", "r²SCAN single point with band energies, 3 runs (6 atoms, 192 k-points): from 7 s (bands at 21 k-points) to 19 s (bands at 173 k-points) on 4 vCPUs (AMD EPYC), summing to 35 s.", "r²SCAN+SOC single point with band energies (6 atoms, 108 k-points, bands at 14 k-points): 15 s on 4 vCPUs (AMD EPYC).", "Together these used 6.9 vCPU-minutes."]}}